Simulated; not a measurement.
{"formula": "LiAg3TiSe4", "space_group": "P-43m", "property": "orbital make-up of the electronic states", "method": {"name": "r²SCAN+rVV10, with Löwdin's projections of the states", "program": "our DFT code", "known_error": "In our tests on 61 crystals, our DFT code and VASP agreed within 0.05 eV on a centre and 1 point on a share nine times in ten, but another choice of orbitals often changes a share by 10 to 60% of itself, and typically moves a centre by 0.1 eV, or by 0.3 for an early metal's d and 0.7 for a metal's p."}, "notes": ["Our DFT code projects the states on free atoms' orbitals, made orthogonal by Löwdin's method, and our own script averages over energy, so counts and shares are approximate.", "A shell's centre is the mean energy of the middle 80% of its filled states, over all its element's atoms, and its marks are the means around their 10% and 90% points. Its count includes its share of the bonds, so a formally empty shell has one too.", "Energies are from the valence-band top, and states are counted down to −12 eV, or −17 for Ti 3d and Se 4p. A shell may have gaps between its marks, so its centre is a mean and needn't be a level. Weight in a distant band can pull a mark far out, and the centre too.", "The shares of the highest filled and the lowest empty state are means over any states that are degenerate with them. Those within 0.3 eV can differ, since a flatter band nearby can outweigh that state.", "The rest of the states lies in shells that aren't named, such as most elements' outer s, or in no orbital, as between the atoms. Most metals' empty p shells aren't projected on, so their neighbours' counts and shares take in part of that weight.", "These states are calculated without spin–orbit coupling, which would split Se 4p.", "The remaining notes are on the crystal's structure and ground state.", "r²SCAN+rVV10 puts Cu's and Ag's filled d levels too high, so such a compound's gap is typically 0.6 to 1.1 eV too narrow, and can close."], "structure": {"cell": {"a": 6.077}, "sites": [["Li", "1a", 0, 0, 0], ["Ag", "3c", 0, 0.5, 0.5], ["Ti", "1b", 0.5, 0.5, 0.5], ["Se", "4e", 0.2645, 0.2645, 0.2645]], "relaxed_in": "r²SCAN+rVV10", "starting_structure": "a calculated one, made by putting other elements into a structure from the Materials Project or the Crystallography Open Database and relaxing it with the learned potential PET-OMat"}, "values": {"filled_shells": {"Ag 4d": {"electrons_per_atom": 9.8, "centre_eV": -3.94, "lower_mark_eV": -5.0, "upper_mark_eV": -1.9}, "Ti 3d": {"electrons_per_atom": 2.8, "centre_eV": -2.41, "lower_mark_eV": -6.2, "upper_mark_eV": -0.9}, "Se 4p": {"electrons_per_atom": 4.8, "centre_eV": -2.97, "lower_mark_eV": -5.0, "upper_mark_eV": -0.6}}, "shares_within_0.3_eV_of_the_valence_band_top_percent": {"Se 4p": 72, "Ag 4d": 24, "Ti 3d": 1, "the rest": 3}, "shares_within_0.3_eV_of_the_conduction_band_bottom_percent": {"Ti 3d": 69, "Se 4p": 16, "Ag 4d": 4, "the rest": 11}, "shares_of_the_highest_filled_state_percent": {"Se 4p": 73, "Ag 4d": 25, "the rest": 2}, "shares_of_the_lowest_empty_state_percent": {"Ti 3d": 69, "Se 4p": 14, "Ag 4d": 4, "the rest": 13}}, "ground_state": {"method": "r²SCAN+rVV10", "program": "our DFT code", "energy_above_hull_meV_per_atom": 59, "magnetic_order": "none"}, "run_times": {"this_property": ["Our DFT code, r²SCAN+rVV10 single point with density of states (9 atoms, 4×4×4 k-mesh, 9×9×9 k-mesh for the density of states): 7 s on 16 vCPUs (AMD EPYC)."]}}